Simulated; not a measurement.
{"formula": "Ag2AuPS4", "space_group": "Fmm2", "property": "elastic stiffness", "method": {"name": "r²SCAN, from the stresses under small strains with the atoms relaxed, at 0 K", "program": "dft", "known_error": "In our tests of r²SCAN on semiconductors and insulators without moments, the bulk modulus was typically 6% from the measured one (167 crystals), and the shear modulus 4%, mostly too high (57)."}, "notes": ["The values leave out spin–orbit coupling.", "The remaining notes are on the crystal's structure and ground state.", "r²SCAN puts Cu's and Ag's filled d levels too high, so such a compound's gap is typically 0.6 to 1.1 eV too narrow, and can close."], "caution": "Some of these results are doubtful; see the notes after them.", "values": {"bulk_modulus_GPa": null, "shear_modulus_GPa": null, "young_modulus_GPa": null, "poisson_ratio": null, "elastically_stable": null, "elastic_constants_GPa": null, "density_g_per_cm3": 5.32}, "structure": {"cell": {"a": 7.624, "b": 8.715, "c": 10.742}, "sites": [["Ag", "8b", 0.25, 0.25, 0], ["Au", "4a", 0, 0, 0.1752], ["P", "4a", 0, 0, 0.7515], ["S", "8c", 0, 0.2011, 0.8431], ["S", "8d", 0.2063, 0, 0.6175]], "relaxed_in": "r²SCAN", "starting_structure": "a calculated one from the Alexandria database"}, "ground_state": {"method": "r²SCAN", "program": "dft", "energy_above_hull_meV_per_atom": 59, "magnetic_order": "none"}, "notes_on_the_results": {"notes": ["A strain of about 1% moves atoms by up to 0.21 Å, too far for the stresses to be taken as linear in it, so there are no reliable elastic constants. The crystal is very soft along that motion, or unstable. Atoms of the site Ag move furthest, one of them roughly along [210], under the strain ε₁ = −1%, ε₄ = +1.5% (x along a and y in the plane of a and b).", "A linear fit to the stresses all the same gives, in GPa, C₁₁ = 142, C₁₂ = 32.7, C₁₃ = 40.2, C₂₂ = 46.7, C₂₃ = 37.6, C₃₃ = 58.6, C₄₄ = 7.7, C₅₅ = 2.2, C₆₆ = 4.3 (atoms relaxed under strains of about 1%, x along a and y in the plane of a and b). Hill's mean of those gives a bulk modulus of 47.6 GPa and a shear modulus of 8.5 GPa. These numbers may be far off, and don't count as results."]}, "run_times": {"this_property": ["r²SCAN relaxation in a fixed cell for the elastic constants, 6 runs (8 atoms, 5×5×5 k-mesh): from 10 s to 29 s (both of those: 7 steps) on 16 vCPUs, summing to 1.9 min."]}}